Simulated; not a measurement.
{"material": "amorphous Si₇₄Ba₁₇Al₉ oxynitride with 44% N", "family": "silicate glasses and oxynitrides", "design": {"base": "Si", "second": "Al", "second_percent": 9, "third": "Ba", "third_percent": 17, "fourth": null, "fourth_percent": 0, "nitrogen": 44}, "nominal_atomic_percent": {"Al": 3.65, "Ba": 6.9, "N": 26.14, "O": 33.26, "Si": 30.04}, "method": "One cell of this glass, which learned potentials quenched from the melt and DFT then relaxed. One cell's values scatter about the glass's. Springs kept the hot anions from pairing. So fast a quench leaves more disorder than a real glass has, and the composition may really crystallise or unmix. VASP then calculated the cells in r²SCAN+rVV10 at one k-point, without spin. A cell counts as relaxed if no force is over 0.15 eV/Å. A learned potential proposes how the ions follow a strain or a field, and directions in which it slides are pinned. That can leave one cell's modulus a fifth too high. The moduli are Voigt's averages, an upper bound. Neighbours are counted within 1.32 times the cation's usual distance to its three nearest anions, and their means are over the cations. The mean bond length averages each kind of bond's median. The formation energy is from the elements' crystals and molecules, whose runs had their own cutoff and k-meshes, with no correction. The electrons' responses are plain r²SCAN's. The spectrum is of independent electrons on a finer mesh, with the empty bands raised by HSE06's shift. Tauc's line is fitted where α is 30,000 to 200,000 per cm, and no gap is given where it ends well below the cells' lowest transitions. The index is at 633 nm, from ε∞ in a finite field, with that spectrum's dispersion.", "check_against_measurements": {"summary": "Against measurements on dense films and bulk glasses of oxides and oxynitrides, this method's mean error, and its root-mean-square error in a change, were: density 1% low and 5% (45 cases); Young's modulus 18% low and 21% (29 cases); index 1% high and 3% (34 cases); dielectric constant κ 3% low and 37% (76 cases); Tauc gap 13% low and 23% (31 cases, and 1 with no value). Over amorphous materials of all sorts, they were 1% high and 2% for 50 bond lengths, and 1% high and 13% for 53 coordination numbers. No formation energy or thermal conductivity was compared.", "properties": {"density": {"bar": "met", "least_change_taken_as_resolved": "12%"}, "Young's modulus": {"bar": "missed, with an error in a change of 21% (23% among films), against a bar of 11% and 64% for predicting no change", "least_change_taken_as_resolved": "26%"}, "refractive index": {"bar": "missed, with an error in a change of 4.1% among films, against a bar of 3.5% and 19% for predicting no change", "least_change_taken_as_resolved": "7%"}, "dielectric constant κ": {"bar": "missed, with an error in a change of 37% (45% among films), against a bar of 15% and 90% for predicting no change", "least_change_taken_as_resolved": "45%"}, "Tauc gap": {"bar": "missed, with an error in a change of 23%, against a bar of 9% and 39% for predicting no change", "least_change_taken_as_resolved": "26%"}, "mean bond length": {"bar": "missed, with an error in a change of 2.7% among films, against a bar of 2% and 22% for predicting no change", "least_change_taken_as_resolved": "4%"}, "mean coordination number": {"bar": "missed, with an error in a change of 13% (15% among films), against a bar of 10% and 69% for predicting no change", "least_change_taken_as_resolved": "17%"}}}, "atoms_in_the_cell": {"Al": 3, "Ba": 7, "N": 27, "O": 33, "Si": 31}, "density_g_per_cm3": 3.28, "youngs_modulus_gpa": 95.157, "mean_coordination": 4.512, "mean_bond_length_angstrom": 2.024, "formation_energy_ev_per_atom": -2.132, "static_dielectric_constant": 8.839, "refractive_index": 1.763, "tauc_gap_ev": 4.773, "bulk_modulus_gpa": 69.542, "shear_modulus_gpa": 37.406, "electronic_dielectric_constant": 3.036, "hse06_gap_between_levels_at_gamma_ev": 4.001, "failures": [], "structure_from_the_learned_potential": {"cubic_cell_side_angstrom": 11.266, "positions_angstrom": {"Al": [[9.502, 6.25, 10.084], [9.398, 10.487, 5.07], [5.958, 2.857, 3.261]], "Ba": [[3.631, 9.926, 10.205], [1.619, 9.96, 3.68], [9.016, 2.978, 1.959], [7.441, 0.892, 10.767], [10.782, 6.354, 2.73], [6.389, 10.015, 7.393], [4.397, 6.232, 7.418]], "N": [[5.165, 5.133, 10.82], [0.059, 7.871, 7.758], [1.86, 1.72, 4.631], [0.708, 3.97, 0.151], [8.037, 7.129, 2.653], [3.439, 3.207, 0.226], [0.084, 6.325, 9.974], [11.087, 8.908, 1.672], [9.501, 8.114, 9.916], [4.507, 10.072, 1.716], [11.146, 2.546, 6.499], [7.126, 4.256, 3.992], [3.92, 8.061, 3.625], [4.259, 0.103, 4.271], [7.164, 7.288, 10.994], [1.021, 5.238, 6.913], [9.143, 9.774, 3.436], [10.965, 3.545, 3.855], [8.285, 9.421, 1.091], [2.14, 3.928, 2.695], [3.901, 1.532, 6.654], [10.15, 0.373, 1.405], [6.87, 5.249, 1.6], [9.068, 4.351, 6.066], [4.356, 2.935, 4.138], [1.056, 9.014, 10.228], [6.357, 9.304, 3.625]], "O": [[9.396, 9.397, 6.41], [7.911, 0.032, 5.651], [4.798, 7.418, 0.975], [9.248, 5.756, 0.507], [8.668, 7.018, 6.929], [2.624, 5.187, 9.721], [9.064, 2.092, 4.668], [6.019, 2.865, 1.461], [1.546, 10.801, 0.93], [9.499, 2.763, 10.597], [3.658, 10.096, 7.603], [7.308, 9.867, 9.838], [0.418, 3.618, 9.014], [1.128, 1.965, 1.824], [4.546, 4.876, 2.344], [1.459, 0.285, 6.951], [0.519, 1.393, 10.637], [6.877, 1.375, 3.535], [4.856, 7.589, 9.53], [5.307, 8.187, 6.036], [2.451, 8.439, 1.233], [5.854, 1.269, 8.763], [10.928, 0.149, 5.1], [3.342, 5.487, 4.596], [6.007, 6.571, 4.227], [1.5, 7.251, 3.509], [2.306, 7.398, 5.956], [6.888, 5.073, 6.847], [8.871, 5.212, 8.804], [10.876, 7.211, 5.493], [3.196, 1.056, 8.929], [6.882, 2.507, 5.968], [4.303, 3.501, 8.766]], "Si": [[9.813, 10.009, 1.83], [0.431, 3.849, 7.388], [3.703, 1.558, 4.925], [11.054, 2.82, 10.438], [1.074, 9.163, 0.613], [5.111, 10.495, 3.193], [3.958, 8.48, 1.871], [3.004, 0.251, 7.468], [0.855, 6.877, 6.581], [6.977, 5.797, 3.222], [3.585, 4.297, 3.501], [7.383, 4.036, 5.647], [2.764, 7.01, 4.378], [7.838, 8.9, 2.746], [4.489, 1.934, 8.284], [5.45, 8.08, 4.467], [1.126, 2.786, 3.463], [11.208, 8.021, 9.506], [0.408, 0.687, 0.853], [1.067, 5.071, 10.132], [7.61, 1.423, 4.977], [10.087, 3.235, 5.247], [7.872, 6.45, 1.023], [2.042, 3.327, 1.077], [5.47, 6.898, 10.824], [9.977, 7.965, 6.695], [8.474, 5.458, 7.29], [5.487, 4.39, 1.083], [8.114, 8.766, 10.7], [0.704, 1.147, 5.821], [3.863, 4.177, 10.216]]}}, "structure_relaxed_by_dft": {"cubic_cell_side_angstrom": 11.259, "positions_angstrom": {"Al": [[9.493, 6.247, 10.084], [9.376, 10.471, 5.074], [5.94, 2.836, 3.247]], "Ba": [[3.671, 9.925, 10.217], [1.604, 9.935, 3.689], [8.997, 2.948, 1.959], [7.395, 0.935, 10.736], [10.741, 6.357, 2.736], [6.351, 10.011, 7.399], [4.372, 6.215, 7.387]], "N": [[5.187, 5.157, 10.778], [0.065, 7.872, 7.747], [1.851, 1.709, 4.63], [0.769, 3.968, 0.135], [7.999, 7.113, 2.628], [3.525, 3.309, 0.286], [0.084, 6.323, 9.959], [11.094, 8.905, 1.665], [9.515, 8.118, 9.921], [4.527, 10.078, 1.722], [11.13, 2.552, 6.484], [7.1, 4.241, 3.976], [3.934, 8.045, 3.608], [4.267, 0.094, 4.302], [7.182, 7.28, 10.964], [1.033, 5.245, 6.912], [9.148, 9.743, 3.439], [10.947, 3.534, 3.833], [8.295, 9.417, 1.094], [2.151, 3.935, 2.72], [3.855, 1.53, 6.664], [10.189, 0.378, 1.456], [6.827, 5.229, 1.575], [9.045, 4.351, 6.048], [4.355, 2.931, 4.16], [1.097, 8.995, 10.215], [6.362, 9.3, 3.63]], "O": [[9.375, 9.39, 6.417], [7.891, 0.024, 5.652], [4.796, 7.438, 0.922], [9.237, 5.728, 0.507], [8.655, 7.007, 6.938], [2.634, 5.204, 9.695], [9.037, 2.097, 4.667], [6.007, 2.842, 1.454], [1.574, 10.788, 0.929], [9.528, 2.756, 10.62], [3.624, 10.089, 7.628], [7.304, 9.877, 9.838], [0.424, 3.616, 9.01], [1.167, 1.974, 1.81], [4.556, 4.882, 2.374], [1.424, 0.276, 6.951], [0.551, 1.386, 10.637], [6.862, 1.357, 3.528], [4.885, 7.599, 9.473], [5.275, 8.182, 6.035], [2.46, 8.438, 1.253], [5.813, 1.254, 8.767], [10.897, 0.147, 5.092], [3.358, 5.49, 4.632], [6.027, 6.566, 4.25], [1.505, 7.202, 3.482], [2.294, 7.423, 5.931], [6.868, 5.058, 6.851], [8.857, 5.198, 8.81], [10.852, 7.206, 5.48], [3.159, 1.067, 8.945], [6.861, 2.502, 5.967], [4.285, 3.503, 8.745]], "Si": [[9.817, 10.002, 1.837], [0.444, 3.848, 7.376], [3.692, 1.551, 4.929], [11.085, 2.818, 10.444], [1.091, 9.151, 0.608], [5.118, 10.492, 3.208], [3.976, 8.479, 1.864], [2.961, 0.25, 7.485], [0.851, 6.879, 6.564], [6.939, 5.775, 3.198], [3.594, 4.3, 3.531], [7.36, 4.033, 5.633], [2.77, 7.006, 4.365], [7.837, 8.885, 2.74], [4.453, 1.931, 8.273], [5.455, 8.073, 4.468], [1.128, 2.783, 3.464], [11.216, 8.023, 9.498], [0.444, 0.687, 0.868], [1.08, 5.084, 10.115], [7.589, 1.414, 4.976], [10.073, 3.237, 5.233], [7.848, 6.419, 1.007], [2.083, 3.354, 1.1], [5.493, 6.905, 10.777], [9.963, 7.959, 6.702], [8.461, 5.442, 7.289], [5.42, 4.358, 1.055], [8.122, 8.769, 10.692], [0.682, 1.145, 5.812], [3.884, 4.216, 10.186]]}}, "run_times": ["melt and quench on the learned potential PET-MAD-S 1.6 (with VASP's single points, to correct its pressure), 6 runs (101 atoms): 4,839 to 8,866 s each on 4 vCPUs (AMD EPYC, Intel Xeon).", "r²SCAN+rVV10 relaxation in VASP, 6 runs (101 atoms): 271 to 1,087 s each on 16 vCPUs (AMD EPYC, Intel Xeon).", "r²SCAN response to a field in VASP, 4 runs (101 atoms): 815 to 1,899 s each on 16 vCPUs (AMD EPYC, Intel Xeon).", "r²SCAN+rVV10 force constants in VASP, 4 runs (101 atoms): 440 to 686 s each on 16 vCPUs (AMD EPYC, Intel Xeon).", "r²SCAN+rVV10 elastic constants in VASP, 6 runs (101 atoms): 675 to 1,471 s each on 16 vCPUs (AMD EPYC, Intel Xeon).", "HSE06 levels in VASP, 4 runs (101 atoms): 148 to 551 s each on 16 vCPUs (AMD EPYC, Intel Xeon).", "r²SCAN optical spectrum in VASP, 4 runs (101 atoms): 484 to 884 s each on 16 vCPUs (AMD EPYC, Intel Xeon)."]}